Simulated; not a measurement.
{"formula": "SrY2Si2S8", "space_group": "Cc", "property": "spin–orbit splittings at the band edges", "method": {"name": "r²SCAN with spin–orbit coupling", "program": "dft", "known_error": "In our tests on 11 semiconductors with no atom heavier than tellurium, r²SCAN's split-off energies were typically 5% under the measured ones (in Carrier and Wei, arXiv:cond-mat/0403409), while its gaps are usually too narrow, and its spin splittings have had only one test against measurement (Sakano et al., arXiv:1205.3005)."}, "notes": ["The bands, and so the gap, were made self-consistent with spin–orbit coupling, with no atom moved.", "Coordinates of k are in the reciprocal axes of the conventional cell.", "The remaining notes are on the crystal's structure and ground state.", "The gap in r²SCAN is typically 20 to 30% too narrow, by our tests."], "structure": {"cell": {"a": 15.244, "b": 9.079, "c": 10.101, "beta": 120.72}, "sites": [["Sr", "4a", 0, 0.0708, 0], ["Y", "4a", 0.1712, 0.4282, 0.4868], ["Y", "4a", 0.3264, 0.0986, 0.9985], ["Si", "4a", 0.0877, 0.2689, 0.7254], ["Si", "4a", 0.2572, 0.2358, 0.2692], ["S", "4a", 0.0019, 0.2708, 0.4801], ["S", "4a", 0.0067, 0.4047, 0.7957], ["S", "4a", 0.1062, 0.0594, 0.8255], ["S", "4a", 0.1115, 0.3221, 0.1937], ["S", "4a", 0.2369, 0.3472, 0.7951], ["S", "4a", 0.2665, 0.0166, 0.2068], ["S", "4a", 0.3235, 0.3634, 0.1637], ["S", "4a", 0.3341, 0.2437, 0.5143]], "relaxed_in": "r²SCAN", "starting_structure": "a guess, made by putting other elements into another crystal's structure, and relaxing or resizing it with learned potentials"}, "values": {"r²SCAN_gap_without_the_coupling_eV": 3.19, "r²SCAN_gap_with_the_coupling_eV": 3.18, "valence_top_at": "near k = (0, 0.25, 0)", "conduction_bottom_at": "near k = (0.23, 0.35, −0.35)", "valence_spin_splitting_meV": 16, "valence_spin_splitting_coefficient_α_eV_Å": 0.08, "conduction_spin_splitting_meV": 15}, "ground_state": {"method": "r²SCAN", "program": "dft", "energy_above_hull_meV_per_atom": 0, "magnetic_order": "none"}, "notes_on_the_results": {"notes": ["Without the coupling, neither edge is a threefold level that lies clear of the other bands, so no split-off energy is given.", "Spins at the valence edge: the band's two branches lie 16 meV apart. The edge lies 0.173 Å⁻¹ from Γ, where time reversal makes them meet, and 13 meV higher than the band there. Near Γ they part by 2αk, with a linear coefficient α of 0.08 eV Å along [0 1 0] and next to nothing across it. The spins keep mostly to one axis, roughly along [1 0 2]. Their component along it makes up 98% of their squared length, with each direction of k weighted by its splitting squared. Rashba's pattern makes up 58% of the spins' squared length, with the same weights.", "Spins at the conduction edge: the band's two branches lie 15 meV apart. The edge lies 0.155 Å⁻¹ from the zone-boundary point k = (0.5, 0.5, −0.5), where time reversal makes them meet, and 20 meV lower than the band there. That is more than the splitting, so the edge has been moved by something else, and no linear coefficient describes it. Close to that point the band's branches part by 2αk, with α of 0.07 eV Å roughly along [2 3 −1], under 0.05 roughly along [2 −3 1], and next to nothing at right angles to both, which doesn't count as the edge's."]}, "run_times": {"this_property": ["r²SCAN+SOC single point with band energies (26 atoms, 16 k-points, with a search for the band edges over many further k-points): 2.9 min on 16 vCPUs (AMD EPYC)."]}}